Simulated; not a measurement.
{"formula": "Ti2Ni2InSb", "space_group": "I-42d", "property": "refractive index and optical absorption", "method": {"name": "r²SCAN by independent particles, moved to HSE06's gap, without excitons, local fields, phonons or spin–orbit coupling", "program": "dft", "known_error": "In our tests on 54 crystals with direct gaps over 1.2 eV, it missed the refractive index measured below the gap by 3% on average, while Abbe numbers were about a quarter too high, and absorption near the edge was often only half the measured."}, "notes": ["If p, d or f levels of Sb form a band edge, spin–orbit coupling mixes them, which can brighten a weak or forbidden transition, though not one that parity forbids.", "The onsets share the error of HSE06's gap. In our tests on eight compounds of Cr, Fe, Co or Ni without moments, HSE06's gap was always wider than the measured one, by 0.5 to 2.3 eV, about as much as it lay above plain r²SCAN's.", "The remaining notes are on the crystal's structure and ground state.", "In an intermetallic compound, boride, carbide or silicide of a transition metal, the gap in r²SCAN can be too wide as well as too narrow."], "values": {"refractive_index_at_long_wavelengths": 4.81, "electronic_permittivity": 23.1, "refractive_index_at_589_nm": 4.58, "refractive_index_at_589_nm_by_polarisation": {"across c": 4.61, "along c": 4.5}, "birefringence_at_long_wavelengths": 0.009, "birefringence_at_589_nm": 0.109, "abbe_number": null, "onset_of_direct_absorption_at_1_per_μm_eV": 0.83, "onset_above_band_gap_eV": 0.24, "onset_of_direct_absorption_at_10_per_μm_eV": 1.3, "direct_absorption_at_589_nm_per_μm": 69, "efficiency_of_an_ideal_solar_cell_0.5_μm_thick_by_direct_absorption_percent": 15.6}, "structure": {"cell": {"a": 5.901, "c": 11.818}, "sites": [["Ti", "8c", 0, 0, 0.2461], ["Ni", "8d", 0.2599, 0.25, 0.125], ["In", "4a", 0, 0, 0], ["Sb", "4b", 0, 0, 0.5]], "relaxed_in": "r²SCAN", "starting_structure": "a calculated one from the Open Quantum Materials Database"}, "ground_state": {"method": "r²SCAN", "program": "dft", "energy_above_hull_meV_per_atom": 0, "magnetic_order": "none"}, "notes_on_the_results": {"notes": ["Every transition is moved up by 0.06 eV, which makes the least direct gap 0.59 eV, as in HSE06. That is also its band gap.", "The transition across r²SCAN's least direct gap, at Γ, is forbidden or nearly so: its Kane energy 2|p|²/m is under 0.01 eV. The first transition at that point whose mean Kane energy is 1 eV or more lies 1.68 eV higher.", "The polarisations' onsets lie close together: their spread, from where one reaches 1 per μm to where all do, is 0.07 eV.", "Up to 8 eV, the mean ε₂, smoothed by 0.1 eV, has peaks of 30 at 1.8 eV, 19 at 4.1 eV and 7.8 at 5.9 eV.", "Light of 589 nm lies above the direct gap, so the index there is the real part of a complex one, which we haven't tested and which can change fast with the wavelength. The mean index doesn't rise from 656 nm to 486, where it is 5.11 and 3.57, so it has no Abbe number.", "Sunlight (AM1.5G) offers 62.7 mA/cm² above the band gap of 0.59 eV, of which a film 500 nm thick on a mirror, with no reflection at its front, absorbs 53.0. With only the radiative loss of a perfect absorber with that gap, a film's efficiency would be 15.6%.", "The remaining notes are on the crystal's structure and ground state.", "An estimate puts this formula's other structure higher. It rests on a stored DFT result in the DFT code's r²SCAN."]}, "run_times": {"this_property": ["HSE06 single point with band energies (12 atoms, 75 k-points, bands at 6 k-points): 47 s on 16 vCPUs (AMD EPYC).", "r²SCAN single point with independent-particle optics (12 atoms, 147 k-points, 170 bands, k·p interpolation between the k-points): 96 s on 4 vCPUs (AMD EPYC).", "r²SCAN single point with independent-particle optics (12 atoms, 147 k-points, 1 k-point for the optics, 57 empty bands): 33 s on 4 vCPUs (AMD EPYC).", "Together these used 21 vCPU-minutes."]}}